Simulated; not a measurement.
{"formula": "Ti5In6", "space_group": "Immm", "property": "altermagnetism and spin splitting", "method": {"name": "r²SCAN", "program": "dft", "known_error": "Its classing of a given order agreed with a second analysis for all 137 antiferromagnets in our tests, so it is as sure as the calculated order and structure."}, "notes": ["The remaining notes are on the crystal's structure and ground state.", "r²SCAN can give a metal moments that are too large, or that the real one lacks, and can choose the wrong order."], "values": {"is_altermagnet": false, "largest_spin_moment_within_a_sphere_μB": 1.07}, "structure": {"cell": {"a": 4.594, "b": 7.244, "c": 13.276}, "sites": [["Ti", "2a", 0, 0, 0], ["Ti", "4i", 0, 0, 0.2937], ["Ti", "4j", 0.5, 0, 0.1508], ["In", "4h", 0, 0.2027, 0.5], ["In", "8l", 0, 0.2833, 0.1505]], "relaxed_in": "r²SCAN", "starting_structure": "a calculated one from the Alexandria database"}, "ground_state": {"method": "r²SCAN", "program": "dft", "energy_above_hull_meV_per_atom": 78, "magnetic_order": "antiferromagnetic"}, "notes_on_the_results": {"notes": ["In the calculated order, spins are opposed in all of the Ti1–Ti2 pairs at 3.90 Å and in all of the Ti2–Ti2 pairs at 4.44 Å. An element's sites are numbered as they come in the structure. The real crystal's pattern can be another.", "It isn't an altermagnet, since a translation takes one spin's atoms to the other's, which makes the two spins' bands the same at every k-point. None of the orders that were searched is one."]}}